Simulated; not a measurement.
{"series": "On surfaces of GaF₃, a metal atom takes 1 hfac in exchange for the surface's halide", "what_changes": "the face or the site", "about": "These values are gathered from the members' own records, and the series may have further members that aren't given here. A pair of members is compared in the methods that have both. The methods disagree on it if two put it in opposite orders, each by more than any stated margin, and it's otherwise too close to tell if one is within that margin. Signs are counted likewise. A percentage is null where the mean size is within the margin. Agreement between methods doesn't show that they're right.", "quantities": [{"quantity": "the energy to take up the last ligand from its acid, in eV", "methods_and_checks": ["A model of a step in thermal atomic layer etching. Materials and reagents are varied systematically, so this pair needn't be a known or workable etch. Each value is the energy of its equation's right side less the left, so a large positive one is a very unfavourable step. What isn't in square brackets is a gas. Each gas is the one written molecule, though some would condense or form dimers, as those of Al and Ga do strongly. Plane-wave PAW DFT, with no zero-point terms. Learned potentials proposed the structures, r²SCAN+rVV10 converged them, and any other method is a single point on those. RPBE has no dispersion term, so can put a state that dispersion binds, as it does a large adsorbed molecule, far too high. This sort missed our check against the temperatures at which chlorosilanes and TiCl₄ begin to etch fluoride powders, which tests only an order. Over 17 cases, the energy of an atom's whole removal from one flat face in r²SCAN+rVV10 put 28 of 38 like pairs (74%) in the measured order, where the mark was 75% and chance gives 50%. Those cases rest on seven slabs, and no other ligand or sort of surface was tested. With two or more ligands on the atom, one search alone can miss a far lower form. "], "members": [{"member": "GaF₃(01-12) at its fivefold site", "note": "[surface] + Hhfac → [Ga with 1 hfac] + HF. hfac is hexafluoroacetylacetonate.", "r²SCAN+rVV10": -1.05, "HSE06-D3(BJ)": -0.7, "rev-vdW-DF2": -0.6, "RPBE": 0.67, "ωB97M-V": -1.02}, {"member": "GaF₃(01-12) at its sixfold site", "note": "[surface] + Hhfac → [Ga with 1 hfac] + HF. hfac is hexafluoroacetylacetonate.", "r²SCAN+rVV10": -1.08, "HSE06-D3(BJ)": -0.71, "rev-vdW-DF2": -0.61, "RPBE": 0.71, "ωB97M-V": -1.04}, {"member": "GaF₃(01-12) with one added GaF₃ unit", "note": "[surface] + Hhfac → [Ga with 1 hfac] + HF. hfac is hexafluoroacetylacetonate.", "r²SCAN+rVV10": -0.55, "HSE06-D3(BJ)": -0.49, "rev-vdW-DF2": -0.48, "RPBE": 0.12, "ωB97M-V": -0.58}, {"member": "amorphous GaF₃", "note": "[surface] + Hhfac → [Ga with 1 hfac] + HF. hfac is hexafluoroacetylacetonate. Its own record lists a doubt.", "r²SCAN+rVV10": -0.75, "HSE06-D3(BJ)": -0.65, "rev-vdW-DF2": -0.55, "RPBE": 0.03, "ωB97M-V": -0.76}], "agreement": {"margin": 0.03, "all methods but RPBE": {"on_each_member's_sign": {"agree": 4, "disagree": 0}, "on_each_pair's_order": {"agree": 5, "disagree": 0, "too_close_to_tell": 1}}, "all methods": {"on_each_member's_sign": {"agree": 0, "disagree": 3, "too_close_to_tell": 1}, "on_each_pair's_order": {"agree": 1, "disagree": 4, "too_close_to_tell": 1}}, "HSE06-D3(BJ) against r²SCAN+rVV10": {"on_each_member's_sign": {"agree": 4, "disagree": 0}, "on_each_pair's_order": {"agree": 5, "disagree": 0, "too_close_to_tell": 1}, "mean_difference": 0.22, "mean_absolute_difference_as_percent_of_the_mean_size": 25.7, "mean_absolute_difference_in_changes_between_members_as_percent_of_their_mean_size": 62.4}, "rev-vdW-DF2 against r²SCAN+rVV10": {"on_each_member's_sign": {"agree": 4, "disagree": 0}, "on_each_pair's_order": {"agree": 5, "disagree": 0, "too_close_to_tell": 1}, "mean_difference": 0.298, "mean_absolute_difference_as_percent_of_the_mean_size": 34.7, "mean_absolute_difference_in_changes_between_members_as_percent_of_their_mean_size": 76.7}, "ωB97M-V against r²SCAN+rVV10": {"on_each_member's_sign": {"agree": 4, "disagree": 0}, "on_each_pair's_order": {"agree": 5, "disagree": 0, "too_close_to_tell": 1}, "mean_difference": 0.0075, "mean_absolute_difference_as_percent_of_the_mean_size": 3.2, "mean_absolute_difference_in_changes_between_members_as_percent_of_their_mean_size": 13.2}, "RPBE against r²SCAN+rVV10": {"on_each_member's_sign": {"agree": 0, "disagree": 3, "too_close_to_tell": 1}, "on_each_pair's_order": {"agree": 1, "disagree": 4, "too_close_to_tell": 1}, "mean_difference": 1.24, "mean_absolute_difference_as_percent_of_the_mean_size": 144.6, "mean_absolute_difference_in_changes_between_members_as_percent_of_their_mean_size": 227.5}}}, {"quantity": "the energy for the atom to leave with its ligands, in eV", "methods_and_checks": ["A model of a step in thermal atomic layer etching. Materials and reagents are varied systematically, so this pair needn't be a known or workable etch. Each value is the energy of its equation's right side less the left, so a large positive one is a very unfavourable step. What isn't in square brackets is a gas. Each gas is the one written molecule, though some would condense or form dimers, as those of Al and Ga do strongly. Plane-wave PAW DFT, with no zero-point terms. Learned potentials proposed the structures, r²SCAN+rVV10 converged them, and any other method is a single point on those. RPBE has no dispersion term, so can put a state that dispersion binds, as it does a large adsorbed molecule, far too high. This sort missed our check against the temperatures at which chlorosilanes and TiCl₄ begin to etch fluoride powders, which tests only an order. Over 17 cases, the energy of an atom's whole removal from one flat face in r²SCAN+rVV10 put 28 of 38 like pairs (74%) in the measured order, where the mark was 75% and chance gives 50%. Those cases rest on seven slabs, and no other ligand or sort of surface was tested. With two or more ligands on the atom, one search alone can miss a far lower form. "], "members": [{"member": "GaF₃(01-12) at its fivefold site", "note": "[Ga with 1 hfac] → [vacancy] + GaF₂(hfac). In r²SCAN+rVV10 the vacancy can heal by 1.1 eV.", "r²SCAN+rVV10": 4.95, "HSE06-D3(BJ)": 4.11, "rev-vdW-DF2": 3.65, "RPBE": 1.11, "ωB97M-V": 4.72}, {"member": "GaF₃(01-12) at its sixfold site", "note": "[Ga with 1 hfac] → [vacancy] + GaF₂(hfac). In r²SCAN+rVV10 the vacancy can heal by 1.0 eV.", "r²SCAN+rVV10": 4.89, "HSE06-D3(BJ)": 4.0, "rev-vdW-DF2": 3.55, "RPBE": 0.85, "ωB97M-V": 4.59}, {"member": "GaF₃(01-12) with one added GaF₃ unit", "note": "[Ga with 1 hfac] → [vacancy] + GaF₂(hfac).", "r²SCAN+rVV10": 2.69, "HSE06-D3(BJ)": 2.16, "rev-vdW-DF2": 1.95, "RPBE": 0.32, "ωB97M-V": 2.55}, {"member": "amorphous GaF₃", "note": "[Ga with 1 hfac] → [vacancy] + GaF₂(hfac). In r²SCAN+rVV10 the vacancy can heal by 0.1 eV. Its own record lists a doubt.", "r²SCAN+rVV10": 3.0, "HSE06-D3(BJ)": 2.61, "rev-vdW-DF2": 2.33, "RPBE": 1.16, "ωB97M-V": 2.91}], "agreement": {"margin": 0.03, "all methods but RPBE": {"on_each_member's_sign": {"agree": 4, "disagree": 0}, "on_each_pair's_order": {"agree": 6, "disagree": 0}}, "all methods": {"on_each_member's_sign": {"agree": 4, "disagree": 0}, "on_each_pair's_order": {"agree": 4, "disagree": 2}}, "HSE06-D3(BJ) against r²SCAN+rVV10": {"on_each_member's_sign": {"agree": 4, "disagree": 0}, "on_each_pair's_order": {"agree": 6, "disagree": 0}, "mean_difference": -0.662, "mean_absolute_difference_as_percent_of_the_mean_size": 17.1, "mean_absolute_difference_in_changes_between_members_as_percent_of_their_mean_size": 20.9}, "rev-vdW-DF2 against r²SCAN+rVV10": {"on_each_member's_sign": {"agree": 4, "disagree": 0}, "on_each_pair's_order": {"agree": 6, "disagree": 0}, "mean_difference": -1.01, "mean_absolute_difference_as_percent_of_the_mean_size": 26.1, "mean_absolute_difference_in_changes_between_members_as_percent_of_their_mean_size": 29.6}, "ωB97M-V against r²SCAN+rVV10": {"on_each_member's_sign": {"agree": 4, "disagree": 0}, "on_each_pair's_order": {"agree": 6, "disagree": 0}, "mean_difference": -0.19, "mean_absolute_difference_as_percent_of_the_mean_size": 4.9, "mean_absolute_difference_in_changes_between_members_as_percent_of_their_mean_size": 8.3}, "RPBE against r²SCAN+rVV10": {"on_each_member's_sign": {"agree": 4, "disagree": 0}, "on_each_pair's_order": {"agree": 4, "disagree": 2}, "mean_difference": -3.02, "mean_absolute_difference_as_percent_of_the_mean_size": 77.8, "mean_absolute_difference_in_changes_between_members_as_percent_of_their_mean_size": 93.1}}}, {"quantity": "the energy of the whole removal from this site, in eV", "methods_and_checks": ["A model of a step in thermal atomic layer etching. Materials and reagents are varied systematically, so this pair needn't be a known or workable etch. Each value is the energy of its equation's right side less the left, so a large positive one is a very unfavourable step. What isn't in square brackets is a gas. Each gas is the one written molecule, though some would condense or form dimers, as those of Al and Ga do strongly. Plane-wave PAW DFT, with no zero-point terms. Learned potentials proposed the structures, r²SCAN+rVV10 converged them, and any other method is a single point on those. RPBE has no dispersion term, so can put a state that dispersion binds, as it does a large adsorbed molecule, far too high. This sort missed our check against the temperatures at which chlorosilanes and TiCl₄ begin to etch fluoride powders, which tests only an order. Over 17 cases, the energy of an atom's whole removal from one flat face in r²SCAN+rVV10 put 28 of 38 like pairs (74%) in the measured order, where the mark was 75% and chance gives 50%. Those cases rest on seven slabs, and no other ligand or sort of surface was tested. With two or more ligands on the atom, one search alone can miss a far lower form. "], "members": [{"member": "GaF₃(01-12) at its fivefold site", "note": "[surface] + Hhfac → [vacancy] + GaF₂(hfac) + HF. In r²SCAN+rVV10 the vacancy can heal by 1.1 eV.", "r²SCAN+rVV10": 3.9, "HSE06-D3(BJ)": 3.41, "rev-vdW-DF2": 3.05, "RPBE": 1.78, "ωB97M-V": 3.71}, {"member": "GaF₃(01-12) at its sixfold site", "note": "[surface] + Hhfac → [vacancy] + GaF₂(hfac) + HF. In r²SCAN+rVV10 the vacancy can heal by 1.0 eV.", "r²SCAN+rVV10": 3.81, "HSE06-D3(BJ)": 3.29, "rev-vdW-DF2": 2.94, "RPBE": 1.56, "ωB97M-V": 3.55}, {"member": "GaF₃(01-12) with one added GaF₃ unit", "note": "[surface] + Hhfac → [vacancy] + GaF₂(hfac) + HF.", "r²SCAN+rVV10": 2.14, "HSE06-D3(BJ)": 1.67, "rev-vdW-DF2": 1.47, "RPBE": 0.44, "ωB97M-V": 1.96}, {"member": "amorphous GaF₃", "note": "[surface] + Hhfac → [vacancy] + GaF₂(hfac) + HF. In r²SCAN+rVV10 the vacancy can heal by 0.1 eV. Its own record lists a doubt.", "r²SCAN+rVV10": 2.25, "HSE06-D3(BJ)": 1.96, "rev-vdW-DF2": 1.77, "RPBE": 1.18, "ωB97M-V": 2.14}], "agreement": {"margin": 0.03, "all methods but RPBE": {"on_each_member's_sign": {"agree": 4, "disagree": 0}, "on_each_pair's_order": {"agree": 6, "disagree": 0}}, "all methods": {"on_each_member's_sign": {"agree": 4, "disagree": 0}, "on_each_pair's_order": {"agree": 6, "disagree": 0}}, "HSE06-D3(BJ) against r²SCAN+rVV10": {"on_each_member's_sign": {"agree": 4, "disagree": 0}, "on_each_pair's_order": {"agree": 6, "disagree": 0}, "mean_difference": -0.443, "mean_absolute_difference_as_percent_of_the_mean_size": 14.6, "mean_absolute_difference_in_changes_between_members_as_percent_of_their_mean_size": 10.4}, "rev-vdW-DF2 against r²SCAN+rVV10": {"on_each_member's_sign": {"agree": 4, "disagree": 0}, "on_each_pair's_order": {"agree": 6, "disagree": 0}, "mean_difference": -0.718, "mean_absolute_difference_as_percent_of_the_mean_size": 23.7, "mean_absolute_difference_in_changes_between_members_as_percent_of_their_mean_size": 19.7}, "ωB97M-V against r²SCAN+rVV10": {"on_each_member's_sign": {"agree": 4, "disagree": 0}, "on_each_pair's_order": {"agree": 6, "disagree": 0}, "mean_difference": -0.185, "mean_absolute_difference_as_percent_of_the_mean_size": 6.1, "mean_absolute_difference_in_changes_between_members_as_percent_of_their_mean_size": 6.7}, "RPBE against r²SCAN+rVV10": {"on_each_member's_sign": {"agree": 4, "disagree": 0}, "on_each_pair's_order": {"agree": 6, "disagree": 0}, "mean_difference": -1.79, "mean_absolute_difference_as_percent_of_the_mean_size": 59.0, "mean_absolute_difference_in_changes_between_members_as_percent_of_their_mean_size": 57.9}}}]}